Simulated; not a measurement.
{"formula": "MnPtSb", "space_group": "F-43m", "property": "plasma frequency and Fermi velocity", "method": {"name": "r²SCAN", "program": "The DFT code and BoltzTraP2 26.3.1", "known_error": "In our tests on 28 metals, its plasma frequencies missed the measured ones by 13% in the median and were mostly too high, most of all in the magnets Fe and FeSn, at 1.7 and 2.6 times the measured."}, "notes": ["BoltzTraP2 interpolated the bands from 120 irreducible k-points. The sums over the Fermi surface are at 300 K, without spin–orbit coupling. The plasma frequency is Drude's, unscreened. All electrons are taken to have one mean free path λ, which isn't calculated. Correlations that make electrons heavier are left out.", "These are the figures of the magnetic order that is given, and can change much with that order.", "The remaining notes are on the crystal's structure and ground state.", "r²SCAN can give a metal moments that are too large, or that the real one lacks, and can choose the wrong order.", "r²SCAN's large moments on Mn made several metals' volumes over 5% too large in our tests."], "caution": "The crystal's structure or ground state is in some doubt; see the notes after the results.", "structure": {"cell": {"a": 6.213}, "sites": [["Mn", "4a", 0, 0, 0], ["Pt", "4c", 0.25, 0.25, 0.25], ["Sb", "4b", 0.5, 0.5, 0.5]], "relaxed_in": "r²SCAN", "starting_structure": "a measured one from the Crystallography Open Database"}, "values": {"plasma_frequency_eV": 5.31, "rms_fermi_velocity_1e5_m_per_s": 8.43, "resistivity_times_mean_free_path_1e-16_ohm_m2": 15.2, "spin_polarisation_of_current_percent": 76}, "ground_state": {"method": "r²SCAN", "program": "dft", "energy_above_hull_meV_per_atom": 0, "magnetic_order": "ferromagnetic"}, "notes_on_the_results": {"notes": ["The mean plasma frequency is 4.98 eV for the majority spin and 1.83 eV for the minority spin, which add in squares. In these sums the two spins have 0.22 and 0.09 states per eV and atom, with root-mean-square velocities of 9.34 and 5.46 × 10⁵ m/s. With one relaxation time, the current's spin polarisation is 76%, in favour of the majority spin.", "The remaining notes are on the crystal's structure and ground state.", "Learned potentials relaxed some other structures of this formula and put them higher, and DFT didn't calculate them, so one may still be lower."]}, "run_times": {"this_property": ["r²SCAN single point with band energies, 3 runs (3 atoms, 15×15×15 k-mesh, spin-polarised): from 26 s (bands at 56 k-points) to 29 s (bands at 320 k-points) on 4 vCPUs (AMD EPYC), summing to 84 s.", "BoltzTraP2, band interpolation and Boltzmann transport, 2 runs (3 atoms, 6 bands): 12 s (120 irreducible k-points) and 15 s (56 irreducible k-points) on 4 vCPUs (Intel Xeon).", "Together these used 7.4 vCPU-minutes."]}}